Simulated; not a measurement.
{"title": "First ligand exchange, on amorphous InGaZnO₄ with 6.9 OH per nm²: Si(OEt)₄ binds at O–H and loses OEt as EtOH", "sort": "first ligand exchange", "process": "Steps of this sort occur in a precursor's half-cycle of atomic layer deposition. These molecules and this surface are one of many combinations that were calculated for comparison, and need not be a working process.", "equation": "O–H* + Si(OEt)₄ → O–Si(OEt)₃* + EtOH", "notation": "A star marks what is bound to the surface. OEt is ethoxo.", "surface": "amorphous InGaZnO₄ with 6.9 OH per nm²", "molecules": ["Si(OEt)₄, tetraethoxysilane (TEOS)", "EtOH, ethanol"], "series": [{"series": "on several surfaces: Si(OEt)₄ binds at X–H and loses OEt as EtOH", "what_changes": "the surface", "here": "amorphous InGaZnO₄ with 6.9 OH per nm²"}, {"series": "on amorphous InGaZnO₄ with 6.9 OH per nm²: SiL₄ binds at O–H and loses L as HL", "what_changes": "the ligand L", "here": "OEt"}, {"series": "on amorphous InGaZnO₄ with 6.9 OH per nm²: Si(OEt)₄ loses one OEt after another, the first as it arrives from the gas", "what_changes": "the number of ligands already lost", "here": 0}], "method": {"slab": "The slab was cut from a glass that the learned potential PET-MAD-S 1.6 quenched from the melt, and that r²SCAN+rVV10 relaxed to zero stress. Its lower part is held, and carries three split water molecules. That potential placed the water, and annealed the slab, and r²SCAN+rVV10 then chose among several forms. This is one patch of 1.2 nm² of one glass, whose sites differ from each other and from other patches'. For this record DFT relaxed all but the 49 held atoms of the slab's 105 (Ga₁₂In₁₂Zn₁₂H₁₄O₅₅), in a periodic cell of 10.83 by 10.76 Å at 88° (1.16 nm²) that is 30 Å high.", "dft": "Plane-wave PAW DFT in our DFT code, with a cutoff of 540 eV (around which the plane waves fade out), the Γ point alone, Gaussian smearing of 0.01 eV and a dipole correction. Each gas is one molecule in a box, at the same cutoff. Structures were converged on r²SCAN+rVV10's own forces, to 0.03 eV/Å unless a doubt says otherwise, by our optimiser, in which a learned potential only chooses the next point. Each energy is then a single point with a search for lower electronic states, magnetic ones included. The values in HSE06-D3(BJ), rev-vdW-DF2, RPBE and ωB97M-V are such single points on r²SCAN+rVV10's structures, and not those methods' own minima or saddles. RPBE has no dispersion term, so can put a state that dispersion binds, as it does a large adsorbed molecule, far too high.", "search": "Paths were searched with the potential PET-MAD (PET-MAD-S 1.6, learned from r²SCAN without spin), with D3(BJ) added. From 22 choices of reacting atoms it relaxed 288 poses with the bonds half made, tried to climb from 47 of them to saddles, and drove the bonds from 20 other starts, and found 28 paths, repeats included. The choices were of these sorts: at an OH bonded to one Ga, with that group's own hydrogen; at an OH bonded to two Zn, with that group's own hydrogen; at an OH bonded to one Ga and one In, with that group's own hydrogen; at an OH bonded to one Ga, with the proton of a neighbour, an OH bonded to one Ga; at an OH bonded to two Zn, with the proton of a neighbour, an OH bonded to one In and one Zn; at an OH bonded to one Ga, with the proton of a neighbour, an OH bonded to two Zn; at an OH bonded to one Ga and one In, with the proton of a neighbour, an OH bonded to one Ga and one In. A second learned potential made 192 further searches for saddles and relaxed 200 poses of the adsorbed gas. 10 of the lowest paths were then tried in DFT. The record gives one that runs downhill from the gas if there is one, and otherwise the lowest, preferring those without side reactions. Each saddle has a negative curvature in DFT, and was followed down on both sides. A lower path, or another reaction altogether, may exist. Any barrier between the gas and the path's start wasn't searched for in DFT.", "zero_point_terms": "They are harmonic, from the vibrations of 11 atoms at and around the reacting bonds, with all the others held. Each is for r²SCAN+rVV10's own states, and needn't suit a method whose value is between others. None is given for a value whose free molecule isn't wholly among those atoms. ", "warnings": "The optimiser's points go through the program's interface for dynamics, which can warn of a trajectory's energy whenever the search jumps to an unrelated structure. A real change of electronic state at a given structure shows against its single point, and is then listed as a doubt."}, "known_errors": ["This sort of step missed our check against measurements. Against 4 measured apparent activation energies, of silanes with silica's OH and of water with Al–CH₃, with zero-point terms added, r²SCAN+rVV10 was off by 0.27 eV on average (31% of their mean size), and too low in 2. On the same structures the error was 0.26 eV (30%) in HSE06-D3(BJ), 0.28 eV (33%) in rev-vdW-DF2, 0.48 eV (56%) in RPBE. Of 5 differences over 0.3 eV between those cases, r²SCAN+rVV10 had the right sign in 3, and was off by 0.45 eV (55%) on average. One reference was measured in supercritical CO₂, and one is our slope through two measured rates. No barrier of a metal precursor, or on a nitride, was checked. As a rough test of energies, one molecule's ligand exchanges in r²SCAN+rVV10 released this share of a whole cycle's measured heat, which includes the film's condensation: 72% for Al₂O₃.", "In 97 random steps of this kind, searched with one potential, a second search with twice the tries found a path more than 0.1 eV lower, or one with no barrier, in 16, where barriers averaged 0.9 eV. Three slower ones hadn't ended, and neither search can find a mechanism that wasn't among its routes.", "On our structures, mostly of non-metals, VASP's single points repeated 133 of r²SCAN+rVV10's barriers to 0.008 eV on average (1% of their mean size), and 159 reaction energies to 0.012 eV (1%). A finer k-mesh moved such values by under 0.01 eV on average (under 1%), and by 0.17 eV at most.", "Energies are electronic ones, extrapolated to no smearing, with no zero-point, thermal or entropy terms and no spin–orbit coupling. They hold for this slab and coverage, and the slab's size wasn't varied for this case."], "doubts": ["Some of these results are doubtful; see the notes after them."], "reacting_bonds": {"site_and_mechanism": "at an OH bonded to one Ga, with that group's own hydrogen", "bonds_to_form": ["H98–O109", "Si106–O97"], "bonds_to_break": ["O97–H98", "Si106–O109"]}, "outcome": "Two saddles were found on the path.", "values": [{"quantity": "barrier", "definition": "The energy of saddle 2 less that of the adsorbed complex. It's the path's largest rise from a minimum to a later saddle. The path itself starts 0.83 eV above the latter, and no barrier between those two was calculated. In HSE06-D3(BJ) and RPBE, another of the path's saddles or minima gives a larger value, which is the one given.", "eV": {"r²SCAN+rVV10": 1.14, "HSE06-D3(BJ)": 1.11, "rev-vdW-DF2": 0.99, "RPBE": 0.85, "ωB97M-V": 1.31}, "agreement": "The slab's 4 methods with dispersion span 0.32 eV, or 28% of r²SCAN+rVV10's value.", "zero_point_term_to_add_eV": {"r²SCAN+rVV10": -0.07}}, {"quantity": "saddle's energy from the gas", "definition": "The energy of saddle 2 less that of the reactants apart. It's negative where the saddle lies below the gas's level. In HSE06-D3(BJ) and RPBE, another of the path's saddles or minima gives a larger value, which is the one given.", "eV": {"r²SCAN+rVV10": -0.62, "HSE06-D3(BJ)": -0.56, "rev-vdW-DF2": -0.43, "RPBE": 1.49, "ωB97M-V": -0.53}, "agreement": "The slab's 4 methods with dispersion agree on the sign, and span 0.19 eV, or 31% of r²SCAN+rVV10's value. RPBE, without dispersion, has the opposite sign to r²SCAN+rVV10."}, {"quantity": "reverse barrier", "definition": "The energy of saddle 2 less that of the path's end. It's the largest such rise on the way back from the path's end. In HSE06-D3(BJ) and RPBE, another of the path's saddles or minima gives a larger value, which is the one given.", "eV": {"r²SCAN+rVV10": 1.21, "HSE06-D3(BJ)": 1.37, "rev-vdW-DF2": 1.19, "RPBE": 1.32, "ωB97M-V": 1.26}, "agreement": "The slab's 4 methods with dispersion span 0.18 eV, or 15% of r²SCAN+rVV10's value.", "zero_point_term_to_add_eV": {"r²SCAN+rVV10": -0.12}}, {"quantity": "largest rise", "definition": "Each method's own largest rise from one state to a later one, between the reactants and the products, among the states that it calculated. In r²SCAN+rVV10 it's from the adsorbed complex to saddle 2.", "eV": {"r²SCAN+rVV10": 1.14, "HSE06-D3(BJ)": 1.11, "rev-vdW-DF2": 0.99, "RPBE": 1.49, "ωB97M-V": 1.31}, "agreement": "The slab's 4 methods with dispersion span 0.32 eV, or 28% of r²SCAN+rVV10's value.", "zero_point_term_to_add_eV": {"r²SCAN+rVV10": -0.07}}, {"quantity": "adsorption energy", "definition": "The energy of the adsorbed complex less that of the reactants apart. It's negative where the gas binds. The value includes a change of the surface's own, in which O69–Ga81 parted. Places near the reacting sites were searched, and DFT also began from the lowest pose of a separate search over the whole face.", "eV": {"r²SCAN+rVV10": -1.76, "HSE06-D3(BJ)": -1.66, "rev-vdW-DF2": -1.41, "RPBE": 0.68, "ωB97M-V": -1.84}, "agreement": "The slab's 4 methods with dispersion agree on the sign, and span 0.43 eV, or 24% of r²SCAN+rVV10's value. RPBE, without dispersion, has the opposite sign to r²SCAN+rVV10."}, {"quantity": "reaction energy", "definition": "The energy of the products apart less that of the reactants apart. It's negative where the step releases energy. The surface after was relaxed from this path's end, and may not be in its lowest form.", "eV": {"r²SCAN+rVV10": -1.11, "HSE06-D3(BJ)": -1.23, "rev-vdW-DF2": -0.98, "RPBE": -0.09, "ωB97M-V": -1.14}, "agreement": "The slab's 4 methods with dispersion agree on the sign, and span 0.25 eV, or 23% of r²SCAN+rVV10's value. RPBE, without dispersion, has the same sign as r²SCAN+rVV10."}, {"quantity": "reaction energy to the lowest product found", "definition": "The same equation's energy, to the lowest product of a separate search over sites and conformers, which a learned potential proposed and DFT relaxed. No path to that product was calculated. This case's series take this value. Its route or site, before it relaxed: at an OH bonded to one Ga, with that group's own hydrogen. In it O97 is bonded to Si106 and Ga83; Si106 is bonded to O97, O109, O133 and O125.", "eV": {"r²SCAN+rVV10": -1.16, "HSE06-D3(BJ)": -1.28, "rev-vdW-DF2": -1.03, "RPBE": -0.08, "ωB97M-V": -1.19}, "agreement": "The slab's 4 methods with dispersion agree on the sign, and span 0.25 eV, or 22% of r²SCAN+rVV10's value. RPBE, without dispersion, has the same sign as r²SCAN+rVV10."}, {"quantity": "reaction energy before anything leaves", "definition": "The energy of the path's end less that of the reactants apart.", "eV": {"r²SCAN+rVV10": -1.83, "HSE06-D3(BJ)": -1.93, "rev-vdW-DF2": -1.62, "RPBE": 0.17, "ωB97M-V": -1.8}, "agreement": "The slab's 4 methods with dispersion agree on the sign, and span 0.31 eV, or 17% of r²SCAN+rVV10's value. RPBE, without dispersion, has the opposite sign to r²SCAN+rVV10."}, {"quantity": "desorption energy of what leaves", "definition": "The energy of the products apart less that of the path's end. It includes the surface's relaxation afterwards, and no barrier to it was searched for.", "eV": {"r²SCAN+rVV10": 0.72, "HSE06-D3(BJ)": 0.7, "rev-vdW-DF2": 0.64, "RPBE": -0.26, "ωB97M-V": 0.65}, "agreement": "The slab's 4 methods with dispersion agree on the sign, and span 0.08 eV, or 11% of r²SCAN+rVV10's value. RPBE, without dispersion, has the opposite sign to r²SCAN+rVV10."}], "rate_constants": {"about": "log₁₀ of rates in s⁻¹ over one saddle at one site, by harmonic transition-state theory. Each takes its method's energies, and r²SCAN+rVV10's quantum vibrations of the atoms that the zero-point terms cover, with those under 50 cm⁻¹ raised to that. The spread is that of the methods with dispersion. It isn't the whole error, since tunnelling, other paths, anharmonic motion and the other atoms' entropy are left out. None is given where a barrier is too low for the theory, or from a molecule that the method binds by under 3kT. They haven't been checked against measurements, and aren't rates of growth or etching.", "tables": [{"of": "From the adsorbed complex over saddle 2. The molecule can desorb instead, so this doesn't rank gases by how readily they react. In HSE06-D3(BJ) and RPBE another saddle or minimum gives a larger rise, so there the step is probably slower. ", "rates": [{"celsius": 100, "log10_per_second": {"r²SCAN+rVV10": -2.1, "HSE06-D3(BJ)": -0.5, "rev-vdW-DF2": 0.0, "RPBE": null, "ωB97M-V": -4.3}, "spread_in_decades": 4.3}, {"celsius": 200, "log10_per_second": {"r²SCAN+rVV10": 1.0, "HSE06-D3(BJ)": 2.2, "rev-vdW-DF2": 2.6, "RPBE": null, "ωB97M-V": -0.8}, "spread_in_decades": 3.4}, {"celsius": 300, "log10_per_second": {"r²SCAN+rVV10": 2.9, "HSE06-D3(BJ)": 3.9, "rev-vdW-DF2": 4.3, "RPBE": null, "ωB97M-V": 1.4}, "spread_in_decades": 2.9}, {"celsius": 400, "log10_per_second": {"r²SCAN+rVV10": 4.3, "HSE06-D3(BJ)": 5.2, "rev-vdW-DF2": 5.4, "RPBE": null, "ωB97M-V": 3.0}, "spread_in_decades": 2.4}]}, {"of": "Backwards from the path's end over saddle 2. The molecule can desorb instead, so this doesn't rank gases by how readily they react. In HSE06-D3(BJ) another saddle or minimum gives a larger rise, so there the step is probably slower.", "rates": [{"celsius": 100, "log10_per_second": {"r²SCAN+rVV10": -2.1, "HSE06-D3(BJ)": -3.2, "rev-vdW-DF2": -1.9, "RPBE": null, "ωB97M-V": -2.8}, "spread_in_decades": 1.3}, {"celsius": 200, "log10_per_second": {"r²SCAN+rVV10": 1.0, "HSE06-D3(BJ)": 0.2, "rev-vdW-DF2": 1.2, "RPBE": null, "ωB97M-V": 0.5}, "spread_in_decades": 1.0}, {"celsius": 300, "log10_per_second": {"r²SCAN+rVV10": 3.1, "HSE06-D3(BJ)": 2.4, "rev-vdW-DF2": 3.2, "RPBE": null, "ωB97M-V": 2.6}, "spread_in_decades": 0.8}, {"celsius": 400, "log10_per_second": {"r²SCAN+rVV10": 4.5, "HSE06-D3(BJ)": 3.9, "rev-vdW-DF2": 4.6, "RPBE": null, "ωB97M-V": 4.1}, "spread_in_decades": 0.7}]}]}, "states": {"about": "All of these are r²SCAN+rVV10's, unless a key names another method. An atom's number is its place in the cell, and a bonded neighbour is any atom within about 1.3 times the sum of the covalent radii, which at a saddle can be a mere contact. Energies count from the surface before the step, with any arriving gas far away. An imaginary wavenumber is from DFT's curvature along a direction that the optimiser's model gave, so its size is a lower limit. Stiff vibrations are the harmonic ones above 1300 cm⁻¹, of the atoms around the reacting bonds alone. A slab's gap and edges are those of the whole thin slab at its k-points, surface states and underside included, so they aren't the material's own. Where a molecule has no bound empty level, its LUMO is a state of its box. The dipole is the whole cell's, and is positive where its positive end is on top.", "in_order": [{"state": "the surface before the step", "is": "a minimum", "lengths_Å": {"O97–H98": 0.96}, "stiff_vibrations_per_cm": [3845], "bonded_neighbours_Å": {"O97": "H98 0.96, Ga83 1.82", "H98": "O97 0.96"}, "bader_charges_e": {"O97": -1.25, "H98": 0.57}, "gap_eV": {"r²SCAN+rVV10": 1.91, "HSE06-D3(BJ)": 3.06}, "band_edges_from_the_vacuum_eV": {"r²SCAN+rVV10": {"highest_filled": -5.87, "lowest_empty": -3.96}, "HSE06-D3(BJ)": {"highest_filled": -6.7, "lowest_empty": -3.64}}, "dipole_e_Å": -0.32}, {"state": "the arriving gas", "is": "a molecule of SiC₈H₂₀O₄", "lengths_Å": {"Si106–O109": 1.63}, "stiff_vibrations_per_cm": [1397, 1511, 3018, 3058], "bonded_neighbours_Å": {"Si106": "O133 1.63, O125 1.63, O109 1.63, O117 1.63", "O109": "C108 1.43, Si106 1.63"}, "bader_charges_e": {"Si106": 3.32, "O109": -1.42}, "homo_lumo_gap_eV": {"r²SCAN+rVV10": 6.56, "HSE06-D3(BJ)": 7.1}}, {"state": "the adsorbed complex", "is": "a minimum off the path, the lowest that was found with the gas whole, which may lie at another site", "energy_eV": -1.76, "lengths_Å": {"Si106–O109": 1.65, "Si106–O69": 1.69, "O133–Ga81": 1.87}, "stiff_vibrations_per_cm": [1382, 1522, 2986, 3044, 3831], "bonded_neighbours_Å": {"O69": "Si106 1.69, Zn73 1.92, Ga84 1.98", "Ga81": "O66 1.82, O67 1.85, O133 1.87, O79 1.88", "Si106": "O109 1.65, O117 1.65, O69 1.69, O125 1.74, O133 1.93", "O109": "C108 1.41, Si106 1.65", "O133": "C132 1.45, Ga81 1.87, Si106 1.93"}, "bader_charges_e": {"O69": -1.49, "Ga81": 1.96, "Si106": 3.33, "O109": -1.42, "O133": -1.29, "sum over the atoms from the gas": 0.12}, "gap_eV": {"r²SCAN+rVV10": 1.89, "HSE06-D3(BJ)": 3.03}, "dipole_e_Å": -0.24, "other_bonds_since_the_reactants": "O69–Si106 and Ga81–O133 formed, and O69–Ga81 parted"}, {"state": "the path's start", "is": "a minimum", "energy_eV": -0.93, "lengths_Å": {"H98–O109": 1.88, "Si106–O97": 3.54, "O97–H98": 0.97, "Si106–O109": 1.63}, "stiff_vibrations_per_cm": [1395, 1507, 2993, 3035, 3726], "bonded_neighbours_Å": {"O97": "H98 0.97, Ga83 1.84", "H98": "O97 0.97", "Si106": "O117 1.62, O125 1.62, O133 1.63, O109 1.63", "O109": "C108 1.44, Si106 1.63"}, "bader_charges_e": {"O97": -1.25, "H98": 0.59, "Si106": 3.32, "O109": -1.42, "sum over the atoms from the gas": 0.01}, "gap_eV": {"r²SCAN+rVV10": 1.88, "HSE06-D3(BJ)": 3.03}, "dipole_e_Å": 0.18}, {"state": "saddle 1", "is": "a saddle", "energy_eV": -0.65, "lengths_Å": {"H98–O109": 2.36, "Si106–O97": 2.38, "O97–H98": 0.96, "Si106–O109": 1.67}, "angles_deg": {"O97–H98–O109": 84, "Si106–O109–H98": 87, "H98–O97–Si106": 106, "O109–Si106–O97": 72}, "imaginary_wavenumber_per_cm": 94, "stiff_vibrations_per_cm": [1389, 1517, 2978, 3065, 3756], "bonded_neighbours_Å": {"O97": "H98 0.96, Ga83 1.85", "H98": "O97 0.96", "Si106": "O117 1.63, O125 1.65, O109 1.67, O133 1.67", "O109": "C108 1.44, Si106 1.67"}, "bader_charges_e": {"O97": -1.24, "H98": 0.56, "Si106": 3.31, "O109": -1.4}, "gap_eV": {"r²SCAN+rVV10": 1.89, "HSE06-D3(BJ)": 3.02}, "dipole_e_Å": -0.4}, {"state": "intermediate 1", "is": "a minimum", "energy_eV": -0.93, "lengths_Å": {"H98–O109": 2.1, "Si106–O97": 1.8, "O97–H98": 0.97, "Si106–O109": 1.75}}, {"state": "saddle 2", "is": "a saddle", "energy_eV": -0.62, "lengths_Å": {"H98–O109": 1.3, "Si106–O97": 1.72, "O97–H98": 1.12, "Si106–O109": 2.03}, "angles_deg": {"O97–H98–O109": 130, "Si106–O109–H98": 70, "H98–O97–Si106": 87, "O109–Si106–O97": 71}, "imaginary_wavenumber_per_cm": 625, "stiff_vibrations_per_cm": [1400, 1513, 2015, 2975, 3026], "bonded_neighbours_Å": {"O97": "H98 1.12, Si106 1.72, Ga83 1.84", "H98": "O97 1.12", "Si106": "O117 1.63, O125 1.65, O133 1.70, O97 1.72, O109 2.03", "O109": "C108 1.41, Si106 2.03"}, "bader_charges_e": {"O97": -1.46, "H98": 0.63, "Si106": 3.32, "O109": -1.29}, "gap_eV": {"r²SCAN+rVV10": 1.88, "HSE06-D3(BJ)": 3.03}, "dipole_e_Å": -0.35}, {"state": "the path's end", "is": "a minimum", "energy_eV": -1.83, "lengths_Å": {"H98–O109": 0.98, "Si106–O97": 1.61, "O97–H98": 1.8, "Si106–O109": 3.29}, "stiff_vibrations_per_cm": [1381, 1416, 1500, 3007, 3067, 3477], "bonded_neighbours_Å": {"O97": "Si106 1.61, Ga83 1.83", "H98": "O109 0.98", "Si106": "O97 1.61, O117 1.61, O125 1.64, O133 1.64", "O109": "H98 0.98, C108 1.42"}, "bader_charges_e": {"O97": -1.53, "H98": 0.61, "Si106": 3.32, "O109": -1.17}, "gap_eV": {"r²SCAN+rVV10": 1.81, "HSE06-D3(BJ)": 2.96}, "dipole_e_Å": -0.22}, {"state": "the surface after the step", "is": "a minimum", "lengths_Å": {"Si106–O97": 1.6}, "bonded_neighbours_Å": {"O97": "Si106 1.60, Ga83 1.82", "Si106": "O97 1.60, O117 1.62, O125 1.63, O133 1.65"}, "bader_charges_e": {"O97": -1.53, "Si106": 3.32}, "gap_eV": {"r²SCAN+rVV10": 1.89, "HSE06-D3(BJ)": 3.03}, "band_edges_from_the_vacuum_eV": {"r²SCAN+rVV10": {"highest_filled": -5.8, "lowest_empty": -3.91}, "HSE06-D3(BJ)": {"highest_filled": -6.63, "lowest_empty": -3.6}}, "dipole_e_Å": -0.3}, {"state": "the leaving gas", "is": "a molecule of C₂H₆O", "lengths_Å": {"H98–O109": 0.96}, "stiff_vibrations_per_cm": [1436, 1520, 2966, 2993, 3826], "bonded_neighbours_Å": {"H98": "O109 0.96", "O109": "H98 0.96, C108 1.43"}, "bader_charges_e": {"H98": 0.56, "O109": -1.11}, "homo_lumo_gap_eV": {"r²SCAN+rVV10": 6.35, "HSE06-D3(BJ)": 6.97}}]}, "structures": {"about": "Positions in Å of the reacting groups and the atoms that hold them, with the vacuum along +z. The slab is periodic in its plane, so two bonded atoms may be printed a cell apart. The minima and saddles are r²SCAN+rVV10's.", "the path's start": "Ga83 6.86 9.26 15.55; O97 5.19 9.84 16.07; H98 4.96 9.48 16.94; Si106 6.47 9.25 19.32; C107 4.23 6.36 18.03; C108 4.42 7.47 19.05; O109 5.28 8.49 18.51; H110 5.18 5.87 17.82; H111 3.81 6.75 17.10; H112 3.52 5.63 18.44; H113 4.87 7.07 19.97; H114 3.47 7.93 19.31; C115 4.76 11.90 21.47; C116 4.61 10.53 20.84; O117 5.90 9.93 20.68; H118 3.77 12.34 21.63; H119 5.27 11.82 22.43; H120 5.33 12.56 20.82; H121 4.01 9.88 21.48; H122 4.10 10.60 19.87; C123 9.76 7.34 20.37; C124 8.75 8.45 20.51; O125 7.59 8.14 19.71; H126 9.33 6.39 20.70; H127 10.09 7.23 19.33; H128 10.63 7.56 20.99; H129 8.43 8.58 21.54; H130 9.18 9.40 20.16; C131 7.68 12.69 18.66; C132 6.69 11.69 18.11; O133 7.16 10.33 18.33; H134 8.66 12.55 18.19; H135 7.35 13.71 18.46; H136 7.80 12.57 19.74; H137 5.70 11.82 18.57; H138 6.56 11.81 17.03", "saddle 1": "Ga83 7.00 9.32 15.57; O97 5.69 10.17 16.56; H98 4.82 9.85 16.30; Si106 6.13 9.28 18.72; C107 4.23 5.98 17.61; C108 4.56 7.10 18.57; O109 5.26 8.13 17.87; H110 5.15 5.51 17.28; H111 3.66 6.33 16.75; H112 3.61 5.25 18.15; H113 5.15 6.72 19.40; H114 3.64 7.53 18.99; C115 3.44 11.88 19.98; C116 3.87 10.75 19.08; O117 5.10 10.21 19.57; H118 2.49 12.30 19.62; H119 3.31 11.54 21.01; H120 4.19 12.68 19.98; H121 3.10 9.97 19.06; H122 4.00 11.11 18.06; C123 9.22 7.96 20.38; C124 7.87 8.57 20.71; O125 6.91 8.22 19.72; H126 9.13 6.88 20.28; H127 9.60 8.36 19.43; H128 9.94 8.18 21.16; H129 7.51 8.20 21.67; H130 7.95 9.66 20.79; C131 8.18 12.43 19.12; C132 7.30 11.67 18.16; O133 7.44 10.24 18.36; H134 9.23 12.14 19.00; H135 8.09 13.50 18.93; H136 7.88 12.23 20.15; H137 6.25 11.96 18.29; H138 7.55 11.90 17.12", "saddle 2": "Ga83 7.09 9.22 15.49; O97 5.88 9.38 16.87; H98 5.15 8.57 17.11; Si106 6.01 9.62 18.56; C107 3.86 6.02 17.90; C108 4.14 7.15 18.88; O109 4.48 8.34 18.20; H110 4.77 5.80 17.33; H111 3.05 6.28 17.22; H112 3.56 5.13 18.47; H113 4.95 6.87 19.56; H114 3.24 7.34 19.48; C115 3.18 11.96 20.06; C116 3.64 10.57 19.70; O117 5.03 10.63 19.37; H118 2.12 11.94 20.33; H119 3.74 12.35 20.90; H120 3.30 12.62 19.21; H121 3.51 9.88 20.54; H122 3.07 10.19 18.85; C123 8.97 7.76 20.15; C124 7.70 8.54 20.41; O125 6.78 8.37 19.32; H126 8.75 6.70 20.00; H127 9.49 8.13 19.27; H128 9.65 7.85 21.00; H129 7.21 8.18 21.32; H130 7.93 9.60 20.54; C131 8.35 12.87 18.62; C132 7.18 12.05 18.13; O133 7.34 10.67 18.48; H134 9.29 12.53 18.18; H135 8.20 13.92 18.37; H136 8.44 12.79 19.71; H137 6.25 12.43 18.57; H138 7.09 12.14 17.04", "the path's end": "Ga83 7.06 9.22 15.60; O97 6.09 9.51 17.13; H98 4.72 8.49 17.70; Si106 6.60 9.97 18.58; C107 4.08 5.80 17.84; C108 3.99 6.99 18.78; O109 3.86 8.22 18.07; H110 4.97 5.86 17.22; H111 3.18 5.77 17.21; H112 4.13 4.88 18.43; H113 4.87 7.03 19.43; H114 3.11 6.91 19.41; C115 3.91 12.52 19.49; C116 4.14 11.12 18.98; O117 5.41 10.63 19.46; H118 2.92 12.86 19.18; H119 3.97 12.56 20.58; H120 4.65 13.22 19.09; H121 3.37 10.44 19.34; H122 4.11 11.09 17.89; C123 9.25 7.91 20.35; C124 7.94 8.63 20.53; O125 7.21 8.63 19.29; H126 9.09 6.89 20.01; H127 9.88 8.42 19.61; H128 9.80 7.88 21.29; H129 7.31 8.13 21.28; H130 8.10 9.66 20.86; C131 8.94 13.19 18.68; C132 7.66 12.44 18.36; O133 7.85 11.03 18.56; H134 9.75 12.88 18.02; H135 8.77 14.26 18.56; H136 9.24 13.00 19.71; H137 6.85 12.78 19.01; H138 7.36 12.61 17.32"}, "notes_on_the_results": {"doubts": ["The path's start lies 0.83 eV above the adsorbed complex. No path up to it was converged, so a higher saddle may lie there. Or a much easier way may start from that complex."]}, "run_times": ["search for the step's paths with the learned potential PET-MAD and D3(BJ) (138 atoms): 13,360 s on 16 vCPUs (AMD EPYC).", "first guesses at the step's saddles with the learned potential PET-MAD and D3(BJ) (138 atoms): 913 s on 16 vCPUs (AMD EPYC).", "searches for saddles and their ends with a learned potential, and not DFT, 3 runs (138 atoms): 57 to 594 s each on one shared H100.", "turning groups about their bonds, with no energies: 8 s on 4 vCPUs (Intel Xeon).", "relaxations with a learned potential, and not DFT, 2 runs (129 to 138 atoms): 47 to 62 s each on one shared H100.", "checks of the proposed structures with the learned potential PET-MAD and D3(BJ), 2 runs (138 atoms): 87 to 987 s each on 8 vCPUs (AMD EPYC).", "r²SCAN+rVV10 relaxation in our DFT code, with the learned potential PET-MAD choosing the steps, 11 runs (105 to 138 atoms): 38 to 142 s each on 16 vCPUs (AMD EPYC, AMD EPYC 9755, Intel Xeon).", "r²SCAN+rVV10 single point in our DFT code, with a search for lower electronic states, 16 runs (105 to 138 atoms): 49 to 171 s each on 16 vCPUs (AMD EPYC, AMD EPYC 9755, AMD EPYC 9R45, Intel Xeon, Intel Xeon 6975P-C).", "r²SCAN+rVV10 relaxation of a molecule in our DFT code, with the learned potential PET-MAD choosing the steps (33 atoms): 28 s on 16 vCPUs (AMD EPYC).", "r²SCAN+rVV10 single point of a molecule in our DFT code, with a search for lower electronic states (33 atoms): 28 s on 16 vCPUs (AMD EPYC).", "r²SCAN+rVV10 search for saddles and their ends in our DFT code, with the learned potential PET-MAD choosing the steps (138 atoms): 3,069 s on 16 vCPUs (Intel Xeon).", "search for the lowest product with the learned potential PET-MAD and D3(BJ) (138 atoms): 857 s on 16 vCPUs (AMD EPYC).", "relaxations with the learned potential PET-MAD and D3(BJ) (129 atoms): 335 s on 16 vCPUs (AMD EPYC).", "r²SCAN+rVV10 relaxation of a molecule in our DFT code, with the learned potential PET-MAD choosing the steps, 2 runs (9 atoms): 18 to 33 s each on 8 vCPUs (AMD EPYC, Intel Xeon).", "r²SCAN+rVV10 single point of a molecule in our DFT code, with a search for lower electronic states, 2 runs (9 atoms): 16 to 29 s each on 8 vCPUs (AMD EPYC).", "rev-vdW-DF2 single point in our DFT code, with a search for lower electronic states, 2 runs (105 to 129 atoms): 56 to 82 s each on 16 vCPUs (AMD EPYC, Intel Xeon).", "RPBE single point in our DFT code, with a search for lower electronic states, 2 runs (105 to 129 atoms): 48 to 58 s each on 16 vCPUs (AMD EPYC, Intel Xeon 6975P-C).", "HSE06-D3(BJ) single point in our DFT code, with a search for lower electronic states (129 atoms): 211 s on 16 vCPUs (AMD EPYC).", "ωB97M-V single point in our DFT code, with a search for lower electronic states, 2 runs (105 to 129 atoms): 896 to 1,137 s each on 16 vCPUs (Intel Xeon, Intel Xeon 6975P-C).", "rev-vdW-DF2 single point of a molecule in our DFT code, with a search for lower electronic states (33 atoms): 34 s on 16 vCPUs (AMD EPYC).", "RPBE single point of a molecule in our DFT code, with a search for lower electronic states (33 atoms): 18 s on 16 vCPUs (AMD EPYC).", "HSE06-D3(BJ) single point of a molecule in our DFT code, with a search for lower electronic states (33 atoms): 10 s on one H200.", "ωB97M-V single point of a molecule in our DFT code, with a search for lower electronic states (33 atoms): 16 s on one H200.", "rev-vdW-DF2 single point of a molecule in our DFT code, with a search for lower electronic states (9 atoms): 22 s on 8 vCPUs (Intel Xeon).", "RPBE single point of a molecule in our DFT code, with a search for lower electronic states (9 atoms): 11 s on 8 vCPUs (Intel Xeon).", "HSE06-D3(BJ) single point of a molecule in our DFT code, with a search for lower electronic states (9 atoms): 28 s on 8 vCPUs (AMD EPYC).", "ωB97M-V single point of a molecule in our DFT code, with a search for lower electronic states (9 atoms): 46 s on 8 vCPUs (AMD EPYC).", "HSE06-D3(BJ) single point in our DFT code, with a search for lower electronic states (105 atoms): 14 s on one H200.", "rev-vdW-DF2 single points on 6 structures in our DFT code, with a search for lower electronic states (138 atoms): 688 s on 16 vCPUs (AMD EPYC 9755).", "RPBE single points on 6 structures in our DFT code, with a search for lower electronic states (138 atoms): 293 s on 16 vCPUs (Intel Xeon 6975P-C).", "HSE06-D3(BJ) single points on 6 structures in our DFT code, with a search for lower electronic states (138 atoms): 2,594 s on 16 vCPUs (AMD EPYC 9755).", "ωB97M-V single points on 6 structures in our DFT code, with a search for lower electronic states (138 atoms): 7,438 s on 16 vCPUs (AMD EPYC 9755).", "r²SCAN+rVV10 force constants by finite differences in our DFT code, 8 runs (33 to 138 atoms): 140 to 2,465 s each on 16 vCPUs (AMD EPYC, AMD EPYC 9755, Intel Xeon).", "r²SCAN+rVV10 force constants by finite differences in our DFT code (9 atoms): 146 s on 8 vCPUs (AMD EPYC).", "search for paths from the adsorbed complex with the learned potential PET-MAD and D3(BJ) (138 atoms): 4,666 s on 8 vCPUs (AMD EPYC 9755).", "r²SCAN+rVV10 search for a saddle in our DFT code, with the learned potential PET-MAD choosing the steps, 2 runs (138 atoms): 276 to 346 s each on 16 vCPUs (AMD EPYC 9755)."]}